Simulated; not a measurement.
{"formula": "CoP3", "space_group": "Im-3", "property": "shifts of the vibrations at Γ with pressure", "method": {"name": "harmonic modes at Γ, from force constants by perturbation theory in r²SCAN, in cells with 2% less and more volume, with the shape and atoms relaxed", "program": "The DFT code, with our own scripts for the modes and their slopes", "known_error": "In our only test on a metal, Sb, the slope was nearly twice the measured one, while in 14 insulators without moments, half of 62 measured slopes, all under 10 cm⁻¹ per GPa, were met within 0.4."}, "notes": ["A Grüneisen parameter is −d ln ν/d ln V, and a slope is that times the frequency over the bulk modulus, both at zero pressure and 0 K.", "In our tests on 20 non-magnetic metals in r²SCAN, 1.5 times the k-points along each axis changed the highest line's Grüneisen parameter by 3% or less in 18, and by 10 and 14% in the other two.", "In our tests, two codes' Grüneisen parameters differed by up to 0.15 for lines above 170 cm⁻¹, and mostly by up to 0.4 for those from 90 to 150, and none under 90 was compared.", "The k-points can move a metal's low modes far: in our tests a denser mesh raised one by half in one metal, and made a large imaginary one real in another."], "caution": "Some of these results are doubtful; see the notes after them.", "structure": {"cell": {"a": 7.69}, "sites": [["Co", "8c", 0.25, 0.25, 0.25], ["P", "24g", 0, 0.1455, 0.3478]], "relaxed_in": "r²SCAN", "starting_structure": "a measured one from the Crystallography Open Database"}, "values": {"highest_mode_slope_cm-1_per_GPa": 3.6, "highest_mode_gruneisen_parameter": 1.17, "least_gruneisen_parameter_of_modes_from_50_cm-1": 0.24, "modes": [{"frequency_cm-1": 216, "symmetry": "Tu", "allowed_in": "infrared", "gruneisen_parameter": 0.39, "slope_cm-1_per_GPa": 0.5, "kinetic_energy_and_motion": "P 92%"}, {"frequency_cm-1": 232, "symmetry": "Au", "allowed_in": "neither Raman nor infrared", "gruneisen_parameter": 0.26, "slope_cm-1_per_GPa": 0.4, "kinetic_energy_and_motion": "Co 75%, P 25%"}, {"frequency_cm-1": 246, "symmetry": "Tg", "allowed_in": "Raman", "gruneisen_parameter": 0.24, "slope_cm-1_per_GPa": 0.4, "kinetic_energy_and_motion": "P 100%"}, {"frequency_cm-1": 257, "symmetry": "Tu", "allowed_in": "infrared", "gruneisen_parameter": 0.86, "slope_cm-1_per_GPa": 1.4, "kinetic_energy_and_motion": "P 53%, Co 47%"}, {"frequency_cm-1": 259, "symmetry": "Eu", "allowed_in": "neither Raman nor infrared", "gruneisen_parameter": 1.07, "slope_cm-1_per_GPa": 1.8, "kinetic_energy_and_motion": "Co 79%, P 21%"}, {"frequency_cm-1": 303, "symmetry": "Tu", "allowed_in": "infrared", "gruneisen_parameter": 1.76, "slope_cm-1_per_GPa": 3.4, "kinetic_energy_and_motion": "Co 80%, P 20%"}, {"frequency_cm-1": 315, "symmetry": "Tg", "allowed_in": "Raman", "gruneisen_parameter": 0.92, "slope_cm-1_per_GPa": 1.8, "kinetic_energy_and_motion": "P 100%"}, {"frequency_cm-1": 333, "symmetry": "Tu", "allowed_in": "infrared", "gruneisen_parameter": 1.55, "slope_cm-1_per_GPa": 3.3, "kinetic_energy_and_motion": "Co 54%, P 46%; stretches Co–P"}, {"frequency_cm-1": 356, "symmetry": "Eg", "allowed_in": "Raman", "gruneisen_parameter": 1.38, "slope_cm-1_per_GPa": 3.1, "kinetic_energy_and_motion": "P 100%; stretches P–P"}, {"frequency_cm-1": 367, "symmetry": "Tg", "allowed_in": "Raman", "gruneisen_parameter": 1.49, "slope_cm-1_per_GPa": 3.5, "kinetic_energy_and_motion": "P 100%; stretches Co–P"}, {"frequency_cm-1": 392, "symmetry": "Ag", "allowed_in": "Raman", "gruneisen_parameter": 1.46, "slope_cm-1_per_GPa": 3.6, "kinetic_energy_and_motion": "P 100%; stretches P–P"}, {"frequency_cm-1": 396, "symmetry": "Tu", "allowed_in": "infrared", "gruneisen_parameter": 1.75, "slope_cm-1_per_GPa": 4.4, "kinetic_energy_and_motion": "P 69%, Co 31%; stretches Co–P"}, {"frequency_cm-1": 413, "symmetry": "Au", "allowed_in": "neither Raman nor infrared", "gruneisen_parameter": 1.47, "slope_cm-1_per_GPa": 3.9, "kinetic_energy_and_motion": "P 75%, Co 25%; stretches Co–P"}, {"frequency_cm-1": 416, "symmetry": "Tu", "allowed_in": "infrared", "gruneisen_parameter": 1.43, "slope_cm-1_per_GPa": 3.8, "kinetic_energy_and_motion": "P 65%, Co 35%; stretches Co–P"}, {"frequency_cm-1": 419, "symmetry": "Tg", "allowed_in": "Raman", "gruneisen_parameter": 1.47, "slope_cm-1_per_GPa": 3.9, "kinetic_energy_and_motion": "P 100%; stretches Co–P"}, {"frequency_cm-1": 433, "symmetry": "Eu", "allowed_in": "neither Raman nor infrared", "gruneisen_parameter": 1.43, "slope_cm-1_per_GPa": 3.9, "kinetic_energy_and_motion": "P 79%, Co 21%; stretches Co–P"}, {"frequency_cm-1": 450, "symmetry": "Ag", "allowed_in": "Raman", "gruneisen_parameter": 1.39, "slope_cm-1_per_GPa": 4.0, "kinetic_energy_and_motion": "P 100%; stretches P–P"}, {"frequency_cm-1": 472, "symmetry": "Eg", "allowed_in": "Raman", "gruneisen_parameter": 1.38, "slope_cm-1_per_GPa": 4.2, "kinetic_energy_and_motion": "P 100%; stretches P–P"}, {"frequency_cm-1": 487, "symmetry": "Tu", "allowed_in": "infrared", "gruneisen_parameter": 1.17, "slope_cm-1_per_GPa": 3.6, "kinetic_energy_and_motion": "P 94%; stretches P–P"}], "bulk_modulus_GPa": 158}, "measured": ["Measured: bulk modulus 152 GPa (skutterudite)."], "ground_state": {"method": "r²SCAN", "program": "dft", "energy_above_hull_meV_per_atom": 0, "magnetic_order": "none"}, "notes_on_the_results": {"notes": ["If it's really a metal, free electrons largely hide the infrared lines.", "A separate calculation of its harmonic spectrum, by frozen waves, found no imaginary mode at its own wavevectors.", "The remaining notes are on the crystal's structure and ground state.", "The ground state's bands, in r²SCAN, touch or overlap only slightly, and that functional can close a real gap."]}, "run_times": {"this_property": ["r²SCAN relaxation in a fixed cell, 3 runs (16 atoms, 8×8×8 k-mesh, 2 steps): 9 to 10 s each on 16 vCPUs, summing to 28 s.", "r²SCAN DFPT Γ-point phonons with their ground state, 3 runs (16 atoms, 8×8×8 k-mesh): 11 to 17 min each on 16 vCPUs, summing to 44 min.", "Together these used 12 vCPU-hours."]}}